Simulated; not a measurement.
{"material": "amorphous SiO₂/largely crystalline HfO₂ with an oxide layer of 75% Ta and 25% Mg", "family": "dipole layers between amorphous silica and largely crystalline hafnia", "design": {"dopant": "Mg", "codopant": "Ta", "share": 75}, "added_cations_1e14_per_cm2": {"Mg": 1.81, "Ta": 5.44}, "method": "Learned potentials made this structure. NEP89 quenched the two films, and PET-MAD relaxed them, and then, with every mass set to 25 u, melted the middle of the stack at 5000 K, held it at 3200 K for 4.5 ps, cooled it to 1400 K in 9 ps and then to 100 K, and relaxed it. r²SCAN at 500 eV (PAW, Γ point, dipole correction) then relaxed it for up to 12 steps, towards 0.12 eV/Å. Atoms tagged 0 stayed where the potentials put them, and those tagged 2 moved as one body. The undoped stacks' and crystalline oxides' values were calculated beforehand in the DFT code, with the same PAW files. A threshold shift is the vacuum step of a blank, which is the same stack with a layer of HfO₂, less this stack's.", "check_against_measurements": "This method missed its check: for six elements, differences between mean shifts were 0.32 V off, where 0.25 was allowed and predicting no change gives 0.44. That supports a large change's direction, and not its size. The other quantities are unchecked.", "limits": "There is no silicon channel, gate metal or fixed charge, and the layer was put at the interface by hand. The potentials have no explicit long-range electrostatics. PET-MAD's energies favour large dipoles more than r²SCAN's do, so it probably exaggerates differences between layers. The slab's free faces can set its gap. The melt's height is fixed by an assumed volume for each oxide, which the added thickness mostly repeats.", "note": "This is one small glass. Its step scatters from glass to glass by 0.6 to 1.2 V, depending on the layer, so only the mean of many is a prediction. A state's shares are as the DFT code divides it among the atoms, and another division would give other shares.", "zero_of_the_shifts": "The blank only adds HfO₂ to HfO₂, which should shift nothing, yet its vacuum step lies 0.26 ± 0.05 V from that of the stack with no layer, for an unknown cause. So the zero of these shifts is unsure by about that much, and those from the blank were mostly more negative than the measured ones. This layer's mean shift is negative from the blank and positive from the stack with no layer, so the calculation doesn't show which way it moves a threshold.", "threshold_shift_of_all_cells_V": {"mean": -0.148, "standard_error": 0.067, "cells": 127, "mean_from_the_stack_with_no_layer": 0.116}, "r2SCAN": {"vacuum_step_hafnia_less_silica_eV": -1.031, "slab_gap_eV": 3.566, "highest_filled_state_shares": {"Si": 0.04, "O": 0.94, "Hf": 0.0, "Mg": 0.02, "Ta": 0.0}, "lowest_empty_state_shares": {"Si": 0.0, "O": 0.36, "Hf": 0.08, "Mg": 0.0, "Ta": 0.55}, "threshold_shift_V": -0.235, "largest_force_left_eV_per_angstrom": 0.113, "dopants": {"Mg": {"effective_coordination_number": 3.94, "oxygen_bond_angstrom": 1.975, "share_of_its_oxygens_on_Si": 0.71, "share_of_its_oxygens_on_Hf": 0.29}, "Ta": {"effective_coordination_number": 4.81, "oxygen_bond_angstrom": 1.919, "share_of_its_oxygens_on_Si": 0.19, "share_of_its_oxygens_on_Hf": 0.78}}, "Si_O_Si_bridges": 42, "oxygens_on_one_Si": 12, "O_O_bonds": 0}, "structure_from_the_learned_potentials": {"cell_angstrom": [10.5, 10.5, 29.0], "elements": "Si O Si O O O O O O Si O O Si O O O Si O O O Si O O O Si O O O O O Si O Si Si Si Si Si Si O O O O O Si Si O O O Si O O Si O Si Si O O Si O Si O O O O Si O O O O O Si O O O O Hf O O O O Hf O O Hf O Hf Hf O O O O O Hf O Hf O Hf O Hf Hf Hf O Hf O Hf O Hf O Hf O O Hf O O Hf O Hf O O O O O O Hf Hf Hf Hf O O O O Hf O O O O O O O O O Hf O O O Mg O O O O O O O Ta O Ta O Ta Ta O O O O Mg O O Ta Ta O", "tags": "1101011001111011100000001111101011110001110010010010100110011011100100011222211212221212111121121112121222112221121122111211122112222222111122121111111111111111111111111", "positions_angstrom": [[8.093, 0.698, 14.138], [8.284, 1.191, 12.638], [9.562, 9.841, 6.337], [0.059, 7.425, 11.673], [8.583, 8.67, 5.729], [10.288, 1.034, 11.102], [1.436, 0.105, 9.319], [3.155, 3.699, 7.892], [9.185, 4.072, 5.633], [3.03, 5.06, 11.28], [1.567, 8.027, 9.604], [0.029, 5.93, 9.431], [7.898, 7.821, 9.462], [2.905, 9.26, 7.625], [3.571, 9.534, 10.322], [2.348, 1.093, 11.528], [2.402, 9.315, 9.189], [1.441, 1.63, 7.328], [7.373, 2.01, 5.812], [2.531, 6.176, 7.342], [7.741, 3.559, 6.264], [5.068, 5.57, 7.622], [2.299, 7.861, 5.402], [6.284, 1.317, 8.084], [9.659, 7.385, 12.993], [1.212, 2.744, 9.623], [9.417, 8.364, 9.525], [3.648, 6.984, 16.872], [5.972, 6.022, 12.079], [8.574, 0.166, 7.354], [7.093, 6.985, 11.482], [7.752, 3.458, 7.919], [4.815, 6.163, 13.232], [7.016, 2.492, 9.025], [5.177, 2.759, 11.301], [3.733, 0.221, 11.41], [7.122, 0.737, 6.827], [2.515, 6.272, 5.725], [0.587, 4.054, 7.348], [5.134, 7.426, 14.15], [4.092, 10.31, 12.966], [3.898, 3.7, 11.495], [2.121, 0.061, 5.424], [1.067, 1.28, 5.759], [9.018, 1.991, 11.438], [4.037, 5.784, 5.248], [10.129, 0.573, 5.425], [3.364, 5.538, 9.75], [3.575, 5.255, 8.177], [0.416, 9.106, 6.849], [9.996, 8.583, 13.994], [7.108, 8.424, 6.428], [5.833, 2.632, 12.79], [5.492, 5.781, 6.062], [1.964, 9.177, 6.299], [7.856, 6.309, 10.187], [3.484, 6.224, 12.323], [1.657, 3.068, 8.064], [7.347, 8.009, 7.988], [1.19, 1.238, 10.405], [9.566, 3.449, 11.809], [6.373, 9.893, 6.269], [1.521, 4.689, 11.642], [0.978, 5.638, 17.803], [0.147, 7.374, 10.022], [0.985, 2.749, 5.05], [1.237, 5.369, 5.177], [5.987, 3.299, 9.991], [6.233, 7.219, 5.796], [6.572, 4.59, 5.736], [0.334, 4.105, 5.747], [8.125, 1.942, 10.072], [7.239, 9.862, 14.204], [2.329, 8.151, 22.13], [0.566, 3.218, 23.945], [4.078, 7.037, 22.416], [5.824, 5.631, 21.93], [4.367, 1.962, 15.264], [7.663, 6.853, 15.608], [7.582, 0.411, 23.881], [5.887, 5.589, 19.853], [4.074, 3.222, 23.943], [0.572, 0.409, 23.887], [4.072, 1.786, 22.418], [9.062, 6.824, 18.159], [0.578, 7.034, 22.423], [9.213, 0.48, 19.631], [7.57, 3.22, 23.94], [4.125, 6.689, 20.205], [7.64, 4.493, 19.486], [0.383, 6.899, 20.196], [2.636, 3.152, 19.179], [9.32, 4.37, 23.518], [10.052, 3.504, 14.84], [5.798, 0.54, 19.849], [2.316, 0.374, 21.933], [9.37, 5.611, 19.869], [10.357, 3.901, 19.536], [3.967, 7.879, 18.666], [2.32, 4.369, 23.518], [0.395, 7.962, 18.366], [5.822, 2.902, 22.123], [8.667, 5.27, 15.257], [4.07, 5.661, 23.884], [0.568, 1.784, 22.416], [4.084, 8.47, 23.944], [7.166, 3.031, 18.211], [7.304, 9.017, 17.079], [5.823, 4.371, 23.512], [7.578, 8.47, 23.942], [5.828, 8.154, 22.121], [6.49, 8.404, 15.267], [5.967, 7.142, 18.453], [9.321, 5.63, 21.937], [4.127, 2.746, 17.62], [4.468, 9.642, 19.33], [9.331, 9.622, 23.514], [9.331, 8.152, 22.129], [4.057, 1.461, 20.355], [9.866, 5.964, 13.781], [5.782, 1.527, 18.111], [0.583, 8.467, 23.95], [4.753, 4.806, 14.172], [2.538, 0.38, 19.52], [0.426, 9.425, 15.493], [7.573, 1.786, 22.412], [5.831, 9.619, 23.513], [7.616, 6.852, 20.332], [5.226, 3.964, 18.94], [5.825, 0.377, 21.93], [7.569, 5.663, 23.89], [7.578, 7.037, 22.417], [4.074, 0.411, 23.886], [2.319, 2.898, 22.133], [9.326, 0.377, 21.926], [2.314, 5.626, 21.934], [6.828, 8.383, 10.614], [8.536, 3.886, 16.844], [4.814, 9.562, 15.838], [10.496, 9.742, 17.342], [0.572, 5.659, 23.895], [2.329, 9.62, 23.518], [9.443, 9.001, 19.383], [9.32, 2.904, 22.124], [2.075, 10.418, 15.046], [0.044, 4.37, 10.413], [3.048, 1.042, 17.75], [7.505, 1.904, 15.09], [2.136, 8.829, 18.964], [1.02, 7.616, 16.303], [0.604, 1.043, 19.958], [1.883, 5.448, 14.567], [2.777, 4.154, 16.844], [2.202, 5.961, 16.246], [5.89, 3.566, 16.54], [5.885, 3.358, 14.592], [9.56, 0.604, 14.996], [7.678, 8.171, 18.661], [9.457, 2.276, 16.124], [4.856, 1.227, 10.877], [8.666, 1.548, 17.88], [8.057, 7.417, 12.708], [0.579, 2.384, 17.086], [0.57, 4.454, 13.328], [7.243, 9.655, 19.78], [7.57, 1.722, 20.21], [1.21, 3.731, 18.268], [3.87, 0.211, 14.802], [7.367, 4.406, 14.178]]}, "structure_after_r2SCAN": {"cell_angstrom": [10.5, 10.5, 29.0], "elements": "Si O Si O O O O O O Si O O Si O O O Si O O O Si O O O Si O O O O O Si O Si Si Si Si Si Si O O O O O Si Si O O O Si O O Si O Si Si O O Si O Si O O O O Si O O O O O Si O O O O Hf O O O O Hf O O Hf O Hf Hf O O O O O Hf O Hf O Hf O Hf Hf Hf O Hf O Hf O Hf O Hf O O Hf O O Hf O Hf O O O O O O Hf Hf Hf Hf O O O O Hf O O O O O O O O O Hf O O O Mg O O O O O O O Ta O Ta O Ta Ta O O O O Mg O O Ta Ta O", "tags": "1101011001111011100000001111101011110001110010010010100110011011100100011222211212221212111121121112121222112221121122111211122112222222111122121111111111111111111111111", "positions_angstrom": [[8.082, 0.792, 14.082], [8.254, 1.275, 12.583], [9.562, 9.841, 6.337], [0.01, 7.376, 11.607], [8.583, 8.67, 5.729], [10.321, 1.102, 11.152], [1.429, 0.118, 9.334], [3.155, 3.699, 7.892], [9.185, 4.072, 5.633], [3.007, 5.094, 11.246], [1.602, 8.055, 9.638], [0.053, 5.978, 9.316], [7.934, 7.869, 9.445], [2.905, 9.26, 7.625], [3.609, 9.585, 10.288], [2.39, 1.128, 11.508], [2.418, 9.342, 9.189], [1.441, 1.63, 7.328], [7.373, 2.01, 5.812], [2.531, 6.176, 7.342], [7.741, 3.559, 6.264], [5.068, 5.57, 7.622], [2.299, 7.861, 5.402], [6.284, 1.317, 8.084], [9.633, 7.447, 12.943], [1.212, 2.758, 9.616], [9.45, 8.417, 9.474], [3.669, 7.028, 16.678], [5.954, 6.06, 11.977], [8.574, 0.166, 7.354], [7.1, 7.027, 11.44], [7.752, 3.458, 7.919], [4.805, 6.241, 13.128], [7.021, 2.493, 9.013], [5.19, 2.831, 11.264], [3.784, 0.279, 11.365], [7.122, 0.737, 6.827], [2.515, 6.272, 5.725], [0.587, 4.054, 7.348], [5.109, 7.552, 13.978], [4.179, 10.372, 12.906], [3.89, 3.745, 11.459], [2.121, 0.061, 5.424], [1.067, 1.28, 5.759], [9.018, 2.045, 11.394], [4.037, 5.784, 5.248], [10.129, 0.573, 5.425], [3.358, 5.572, 9.729], [3.575, 5.255, 8.177], [0.416, 9.106, 6.849], [9.997, 8.714, 13.839], [7.108, 8.424, 6.428], [5.854, 2.719, 12.741], [5.492, 5.781, 6.062], [1.964, 9.177, 6.299], [7.912, 6.361, 10.173], [3.458, 6.287, 12.25], [1.657, 3.068, 8.064], [7.347, 8.009, 7.988], [1.208, 1.267, 10.413], [9.524, 3.526, 11.723], [6.373, 9.893, 6.269], [1.491, 4.725, 11.571], [0.938, 5.73, 17.606], [0.161, 7.399, 9.962], [0.985, 2.749, 5.05], [1.237, 5.369, 5.177], [6.028, 3.355, 9.968], [6.233, 7.219, 5.796], [6.572, 4.59, 5.736], [0.334, 4.105, 5.747], [8.149, 1.922, 10.022], [7.23, 9.954, 14.148], [2.246, 8.19, 21.97], [0.483, 3.256, 23.785], [3.995, 7.076, 22.257], [5.74, 5.67, 21.771], [4.378, 2.056, 15.168], [7.568, 6.922, 15.528], [7.499, 0.45, 23.722], [5.829, 5.649, 19.707], [3.991, 3.26, 23.784], [0.489, 0.448, 23.728], [3.989, 1.825, 22.259], [9.01, 6.865, 17.978], [0.495, 7.073, 22.264], [9.147, 0.506, 19.501], [7.487, 3.259, 23.781], [4.07, 6.75, 20.036], [7.587, 4.551, 19.375], [0.319, 6.953, 20.027], [2.635, 3.318, 19.078], [9.237, 4.409, 23.358], [10.054, 3.62, 14.801], [5.728, 0.573, 19.693], [2.233, 0.413, 21.774], [9.308, 5.671, 19.723], [10.335, 3.998, 19.402], [3.939, 7.922, 18.484], [2.237, 4.408, 23.359], [0.359, 7.992, 18.184], [5.739, 2.941, 21.964], [8.671, 5.389, 15.279], [3.987, 5.7, 23.725], [0.485, 1.823, 22.256], [4.001, 8.508, 23.785], [7.133, 3.07, 18.123], [7.276, 9.116, 16.956], [5.74, 4.41, 23.353], [7.494, 8.509, 23.783], [5.745, 8.193, 21.962], [6.437, 8.491, 15.162], [5.927, 7.186, 18.29], [9.238, 5.669, 21.778], [4.09, 2.811, 17.538], [4.425, 9.68, 19.142], [9.248, 9.661, 23.354], [9.248, 8.191, 21.97], [3.98, 1.489, 20.187], [9.87, 6.077, 13.801], [5.732, 1.574, 17.968], [0.5, 8.506, 23.791], [4.774, 4.917, 14.106], [2.464, 0.374, 19.378], [0.445, 9.522, 15.349], [7.49, 1.825, 22.252], [5.748, 9.658, 23.354], [7.549, 6.915, 20.178], [5.205, 3.993, 18.854], [5.742, 0.416, 21.771], [7.486, 5.702, 23.731], [7.495, 7.076, 22.258], [3.992, 0.45, 23.727], [2.236, 2.937, 21.973], [9.243, 0.416, 21.767], [2.231, 5.665, 21.775], [6.86, 8.43, 10.583], [8.524, 3.943, 16.793], [4.771, 9.617, 15.781], [10.487, 9.793, 17.188], [0.489, 5.698, 23.736], [2.246, 9.659, 23.359], [9.4, 9.036, 19.203], [9.237, 2.943, 21.965], [2.081, 10.523, 14.895], [0.014, 4.436, 10.337], [2.976, 1.124, 17.65], [7.496, 1.999, 15.028], [2.096, 8.842, 18.796], [1.036, 7.697, 16.11], [0.539, 1.071, 19.821], [1.912, 5.499, 14.399], [2.751, 4.221, 16.708], [2.206, 6.024, 16.072], [5.87, 3.662, 16.47], [5.909, 3.465, 14.534], [9.561, 0.702, 14.901], [7.635, 8.228, 18.515], [9.462, 2.356, 16.05], [4.877, 1.304, 10.813], [8.648, 1.594, 17.775], [8.025, 7.453, 12.695], [0.575, 2.444, 17.016], [0.522, 4.542, 13.258], [7.209, 9.706, 19.651], [7.489, 1.772, 20.06], [1.204, 3.837, 18.147], [3.886, 0.303, 14.724], [7.403, 4.506, 14.163]]}, "run_times": ["melt and quench of 2 cells with the learned potential PET-MAD, 64 runs (169 atoms): 2,224 to 4,476 s each on 4 vCPUs (AMD EPYC, Intel Xeon).", "r²SCAN relaxation, 128 runs (169 atoms): 119 to 1,225 s each on 16 vCPUs (AMD EPYC, Intel Xeon).", "HSE06 single point, 4 runs (169 atoms): 440 to 830 s each on 16 vCPUs (AMD EPYC, Intel Xeon)."]}